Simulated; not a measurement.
{"formula": "CaPd2P2", "space_group": "I4/mmm", "property": "surface energy and work function", "of": {"face": "(0 0 1)", "terminations": ["half a plane of P, with Ca at 1.08 Å beneath it as cut", "half a plane of P, with 2 Pd at 1.34 Å beneath it as cut"]}, "method": {"name": "r²SCAN on a slab", "program": "dft", "known_error": "In our r²SCAN tests, work functions were 0.2 eV too low on average and up to 0.7 (37 faces of 16 crystals), and five elements' mean surface energies within 21% of measurement; compounds' are untested."}, "notes": ["The surface stress is rough: in our test on one face of a metal, it went from 0.8 to 1.9 N/m with the mesh and the thickness.", "The cut leaves half of one plane on each side, and a face that ends in a whole plane can have very different values.", "The cut breaks 23.3 Ca–Pd (3.19 Å), 11.7 Ca–P (3.12 Å), 11.7 Pd–P (2.47 Å) and 2.9 P–P (2.17 Å) bonds per nm², for the two new faces together.", "The slab's two sides differ, so its energy and stress are their means, and any pair of numbers is in the order of the terminations.", "The slab is bare and stoichiometric. A learned potential (PET-OMat) chose its cut and starting positions, from which r²SCAN relaxed it, with its middle held. A reconstruction may have been missed, and no other thickness was tried."], "caution": "The crystal's structure or ground state is in some doubt; see the notes after the results.", "values": {"mean_surface_energy_J_per_m2": 1.02, "work_function_eV": [3.62, 4.69], "mean_tensile_surface_stress_averaged_over_directions_N_per_m": 1.0, "outer_atoms_move_out_from_slab_middle_A": [{"P": -0.17}, {"P": -0.34}]}, "structure": {"cell": {"a": 4.143, "c": 9.705}, "sites": [["Ca", "2a", 0, 0, 0], ["Pd", "4d", 0, 0.5, 0.25], ["P", "4e", 0, 0, 0.3884]], "relaxed_in": "r²SCAN", "starting_structure": "a calculated one from the Materials Project", "slab": {"atoms": 30, "thickness_A": 14.6, "surface_cell": {"a": 5.86, "b": 5.86, "gamma": 90.0}}}, "ground_state": {"method": "r²SCAN", "program": "dft", "energy_above_hull_meV_per_atom": 0, "magnetic_order": "none"}, "notes_on_the_results": {"notes": ["Another cut of this face gives 0.99 J/m², as the mean of its two sides.", "The remaining notes are on the crystal's structure and ground state.", "Learned potentials relaxed some other structures of this formula and put them higher, and DFT didn't calculate them, so one may still be lower."]}, "run_times": {"this_property": ["The learned potential PET-OMat, first guess at the structure, which DFT may not use (5 atoms): 11 s on 4 vCPUs (AMD EPYC).", "The learned potential PET-OMat, screening and relaxations of candidate slabs, 3 runs (at most 112 atoms): from 32 s (1 face) to 2.1 min (12 faces) on 16 vCPUs (AMD EPYC), summing to 3.2 min.", "r²SCAN relaxation in a fixed cell, 5 runs (cell with vacuum): from 13 s (15 atoms, 81 k-points, 5 steps) to 62 s (40 atoms, 35 k-points, 5 steps) on 16 vCPUs (AMD EPYC), summing to 3.3 min.", "r²SCAN single point, 6 runs: from 21 s (10 atoms, 1,400 k-points) to 69 s (40 atoms, 70 k-points, cell with vacuum) on 16 vCPUs (AMD EPYC), summing to 4.3 min.", "r²SCAN single point, 4 runs: from 15 s (5 atoms, 14×14×14 k-mesh) to 57 s (5 atoms, 2,600 k-points) on 4 vCPUs (AMD EPYC), summing to 2.5 min.", "Together these used 3.1 vCPU-hours.", "These runs were for 5 cuts of its faces together."]}}